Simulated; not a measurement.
{"formula": "CuHgPtO4", "space_group": "Imma", "property": "relaxed structure and formation energy", "method": {"name": "r²SCAN", "program": "our DFT code", "known_error": "On oxides and halides in our tests, it missed measured formation enthalpies by 0.07 eV per atom and volumes by 1% on average. Its competing phases and elements may have used any of our builds. Put on one zero, their energies agreed within 0.13 meV per atom in nine of ten, but about one magnetic run in fifty ended in another state."}, "notes": ["A learned potential took the relaxation's first steps, and DFT finished it. No distortion of lower symmetry was looked for, except any that an order of spins or orbitals brings, so the crystal may be unstable against one.", "The values with spin–orbit coupling rest on a further run, with no atom moved and the spins started along c. All the others leave it out. In our tests on six compounds, our DFT code and VASP differed by 0.01 eV per atom on average in the coupling's effect on the formation energy.", "The hull is built from a list of measured and predicted phases of these elements, in the same method. Most of those were relaxed by a learned potential and then loosely by DFT, which in a few left the potential's cell as it was.", "In our tests the cohesive energies of 22 transition metals missed by 0.4 eV per atom on average, and a compound carries its elements' errors in proportion.", "A label such as O1 counts that element's sites, in the structure's order.", "Our list of phases has no other structure of this formula, so none was compared.", "r²SCAN binds monovalent Cu in oxides too weakly against divalent Cu and the metal, by about 0.1 eV for each Cu atom in our test against measurement. So it makes Cu₂O unstable against CuO and Cu, though the real one is stable.", "Its gap is called direct or indirect in the zone of the magnetic cell, which is twice as large as the crystal's primitive cell and folds its bands.", "r²SCAN can choose the wrong magnetic order, or give one to a crystal that really has none."], "caution": "Some of these results are doubtful; see the notes after them.", "values": {"formation_energy_eV_per_atom": -0.608, "energy_above_hull_meV_per_atom": 4, "cohesive_energy_eV_per_atom": 3.67, "band_gap_eV": 0.62, "gap_is_direct": false, "least_direct_gap_eV": 0.82, "density_g_per_cm3": 9.92, "volume_Å3_per_atom": 12.52, "magnetic_order": "antiferromagnetic", "kind_of_order_is_decided_in_this_method": true, "net_moment_μB_per_formula_unit": 0.0, "formation_energy_with_spin_orbit_eV_per_atom": -0.621, "band_gap_with_spin_orbit_eV": 0.6, "dimensions_of_bonding": 3, "is_polar": false, "nearest_neighbours_Å": {"Cu–O": 1.97, "Pt–O": 2.02, "Hg–O": 2.24}, "neighbours": {"Cu": "6 O (4 at 1.97 and 2 at 2.48 Å)", "Hg": "4 O (2 at 2.24 and 2 at 2.25 Å) [HgO₄ tetrahedron, angles 89 to 114°]", "Pt": "6 O at 2.02 Å [PtO₆ octahedron, angles 79 to 101°]", "O1": "2 Cu at 1.97 Å, 1 Pt at 2.02 Å and 1 Hg at 2.24 Å", "O2": "2 Pt at 2.02 Å (101° apart), 1 Hg at 2.25 Å and 1 Cu at 2.48 Å"}, "shortest_distances_of_other_pairs_Å": {"Cu–Cu": 2.86, "Pt–Pt": 3.13, "Cu–Pt": 3.24, "Hg–Hg": 3.29, "Cu–Hg": 3.54, "Hg–Pt": 3.62}, "lowest_mixture_of_other_formulas": [{"formula": "Hg2Pt3O8", "space_group": "R-3m", "share_of_atoms": 0.619, "formation_energy_eV_per_atom": -0.571, "structure_is_by_analogy": true}, {"formula": "CuO", "space_group": "C2/c", "share_of_atoms": 0.286, "formation_energy_eV_per_atom": -0.771, "structure_is_from": "the Materials Project"}, {"formula": "HgO", "space_group": "Pnma", "share_of_atoms": 0.095, "formation_energy_eV_per_atom": -0.403, "structure_is_from": "the Materials Project"}], "energy_above_that_mixture_meV_per_atom": 4}, "structure": {"cell": {"a": 5.716, "b": 6.264, "c": 9.787}, "sites": [["Cu", "4c", 0.25, 0.25, 0.25], ["Hg", "4e", 0, 0.25, 0.667], ["Pt", "4a", 0, 0, 0], ["O", "8h", 0, 0.0452, 0.2042], ["O", "8i", 0.2241, 0.25, 0.9967]], "relaxed_in": "r²SCAN", "before_relaxation": {"source": "a calculated one from the Alexandria database", "space_group": "Imma", "cell": {"a": 5.802, "b": 6.36, "c": 9.953}, "sites": [["Cu", "4c", 0.25, 0.25, 0.25], ["Hg", "4e", 0, 0.25, 0.6677], ["Pt", "4a", 0, 0, 0], ["O", "8h", 0, 0.0478, 0.203], ["O", "8i", 0.2231, 0.25, 0.9962]]}}, "notes_on_the_results": {"notes": ["Through its 6 O, Cu shares edges with 2 Cu and 4 Pt, and corners with 6 Hg. Through its 4 O, Hg shares corners with 6 Cu and 6 Pt. Through its 6 O, Pt shares edges with 4 Cu and 2 Pt, and corners with 6 Hg.", "The formation energy is relative to fcc Cu, solid Hg, fcc Pt and O₂ molecules.", "Without a U, the gap in r²SCAN of a compound with moments on an open d shell can be several times too narrow."]}, "run_times": {"relaxation_and_ground_state": ["The learned potential PET-MAD, first guess at the structure, which DFT may not use (14 atoms): 14 s on 4 vCPUs (AMD EPYC).", "Our DFT code, r²SCAN single point, 9 runs: from 7 s (14 atoms, 72 k-points, light settings) to 28 s (28 atoms, 36 k-points, spin-polarised, light settings) on 4 vCPUs (Intel Xeon), summing to 2.1 min.", "Our DFT code, r²SCAN single point, 8 runs (spin-polarised): from 10 s (28 atoms, 48 k-points, light settings) to 61 s (28 atoms, 64 k-points, light settings) on 16 vCPUs, summing to 3.9 min.", "Our DFT code, r²SCAN relaxation, 2 runs (spin-polarised): 27 s (14 atoms, 5×5×5 k-mesh, 6 steps) and 35 s (28 atoms, 63 k-points, 5 steps) on 16 vCPUs.", "Our DFT code, r²SCAN single point with band energies, 4 runs (28 atoms, spin-polarised): from 15 s (36 k-points, bands at 13 k-points) to 2.2 min (128 k-points, bands at 117 k-points) on 16 vCPUs, summing to 4.2 min.", "Our DFT code, r²SCAN+SOC single point with band energies (28 atoms, 36 k-points, bands at 13 k-points): 52 s on 16 vCPUs (Intel Xeon).", "Together these used 2.8 vCPU-hours."]}}